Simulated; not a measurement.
{"formula": "C13H13BrF3NO5", "space_group": "P-1", "property": "effective masses", "method": {"name": "r²SCAN+rVV10 without spin–orbit coupling or phonons, as the bare bands' conductivity masses, averaged over each edge's carriers at 300 K", "program": "The DFT code and BoltzTraP2 26.3.1"}, "notes": ["A carrier's mass is the harmonic mean over directions.", "The distance to the next band is the least at one k-point, among the states within 0.1 eV of the edge.", "A density-of-states mass gives the effective density of states at 300 K, and can lie under the conductivity mass where a band isn't parabolic.", "Values are capped at 50 mₑ. A heavier mass is only rough, and the interpolation's noise can make it far too light.", "Coordinates of k are in the reciprocal axes of the conventional cell.", "The remaining notes are on the crystal's structure and ground state.", "In a crystal of molecules, the gap in r²SCAN+rVV10 was typically 35 to 45% narrower than by G₀W₀ in our tests."], "structure": {"cell": {"a": 7.114, "b": 8.127, "c": 13.058, "alpha": 96.53, "beta": 100.64, "gamma": 95.08}, "sites": [["C", "2i", 0.0707, 0.1913, 0.3296], ["C", "2i", 0.0729, 0.2413, 0.1512], ["C", "2i", 0.1101, 0.8453, 0.8791], ["C", "2i", 0.1133, 0.8943, 0.7029], ["C", "2i", 0.1605, 0.2075, 0.4424], ["C", "2i", 0.1634, 0.2587, 0.256], ["C", "2i", 0.2049, 0.9141, 0.8075], ["C", "2i", 0.245, 0.7634, 0.295], ["C", "2i", 0.2712, 0.3892, 0.9096], ["C", "2i", 0.2921, 0.4648, 0.8117], ["C", "2i", 0.3398, 0.7359, 0.4076], ["C", "2i", 0.3688, 0.3811, 0.6473], ["C", "2i", 0.4376, 0.2424, 0.5797], ["H", "2i", 0.1432, 0.2942, 0.0938], ["H", "2i", 0.1589, 0.5069, 0.773], ["H", "2i", 0.158, 0.2847, 0.8922], ["H", "2i", 0.1824, 0.9496, 0.6459], ["H", "2i", 0.159, 0.8359, 0.4843], ["H", "2i", 0.2331, 0.484, 0.9662], ["H", "2i", 0.3038, 0.3298, 0.2806], ["H", "2i", 0.3011, 0.5567, 0.4913], ["H", "2i", 0.3465, 0.983, 0.8331], ["H", "2i", 0.3951, 0.1232, 0.6045], ["H", "2i", 0.4052, 0.5699, 0.8271], ["H", "2i", 0.4058, 0.3457, 0.9454], ["H", "2i", 0.439, 0.2312, 0.4175], ["O", "2i", 0.066, 0.1911, 0.5121], ["O", "2i", 0.2638, 0.5776, 0.4178], ["O", "2i", 0.2972, 0.859, 0.4795], ["O", "2i", 0.3455, 0.3364, 0.7386], ["O", "2i", 0.3453, 0.5187, 0.622], ["N", "2i", 0.353, 0.2425, 0.4707], ["Br", "2i", 0.2317, 0.8702, 0.0228], ["F", "2i", 0.059, 0.7809, 0.2896], ["F", "2i", 0.2561, 0.6353, 0.2222], ["F", "2i", 0.3288, 0.9024, 0.267]], "relaxed_in": "r²SCAN+rVV10", "starting_structure": "a measured one from the Crystallography Open Database"}, "values": {"electron_mass_mₑ": 9.3, "electron_masses_by_direction_mₑ": {"at 25° from the normal to the bc plane": 6.0, "at 3° from [10−1]": 7.0, "at 3° from the normal to the ac plane": "over 50"}, "electron_density_of_states_mass_mₑ": 7.8, "effective_density_of_conduction_states_at_300_K_per_cm3": 5.4e+20, "conduction_bottom_at": "zone-boundary point k = (0.5, −0.5, 0)", "distance_to_the_next_conduction_band_eV": 0.01, "hole_mass_mₑ": 21, "hole_masses_by_direction_mₑ": {"at 9° from [011]": 8.2, "at 6° from a": "over 50", "at 24° from b": "over 50"}, "hole_density_of_states_mass_mₑ": 10, "effective_density_of_valence_states_at_300_K_per_cm3": 8.5e+20, "valence_top_at": "zone-boundary point k = (0, 0.5, 0)", "distance_to_the_next_valence_band_eV": 0.19}, "ground_state": {"method": "r²SCAN+rVV10", "program": "dft", "energy_above_hull_meV_per_atom": 253, "magnetic_order": "none"}, "notes_on_the_results": {"notes": ["Electrons, whose edge lies at the zone-boundary point k = (0.5, −0.5, 0): 5.97 mₑ at 25° from the normal to the bc plane, 6.95 at 3° from [10−1] and 93 at 3° from the normal to the ac plane, with a harmonic mean of 9.31. Their density-of-states mass, with all bands and valleys, is 7.78 mₑ. At the edge's own wavevector, the next band lies 0.12 eV higher. Among the states within 0.1 eV of the edge, that vertical distance falls to about 0.01 eV.", "Holes, whose edge lies at the zone-boundary point k = (0, 0.5, 0): 8.24 mₑ at 9° from [011], 59 at 6° from a and 130 at 24° from b, with a harmonic mean of 20.5. Their density-of-states mass, with all bands and valleys, is 10.5 mₑ. At the edge's own wavevector, the next band lies 0.31 eV lower. Among the states within 0.1 eV of the edge, that vertical distance falls to about 0.19 eV.", "The remaining notes are on the crystal's structure and ground state.", "Its volume ends 5% smaller than in the measured structure from which it began. The calculation leaves out thermal and zero-point expansion."], "on_the_method": {"known_error": "We have no test on crystals of molecules or on bands as narrow as its electrons' and holes', whose masses depend strongly on the functional, and whose real carriers often hop as small polarons."}}, "run_times": {"this_property": ["r²SCAN+rVV10 single point with band energies, 4 runs (72 atoms, 18 k-points): from 31 s (bands at 42 k-points) to 2.2 min (bands at 320 k-points) on 16 vCPUs (Intel Xeon), summing to 6.2 min.", "BoltzTraP2, band interpolation and Boltzmann transport (72 atoms, 6 bands, 279 irreducible k-points): 3 s on 4 vCPUs (AMD EPYC).", "Together these used 99 vCPU-minutes."]}}